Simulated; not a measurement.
{"title": "Electromigration barriers: the Cu vacancy on Cu2Al3(11-20)", "crystal": {"formula": "Cu2Al3", "structure": "D513", "space group": "P-3m1 (164)", "r²SCAN conventional cell's edges in Å, and its angles": [4.102, 4.102, 4.992, 90.0, 90.0, 120.0]}, "face": "An ideal cut, bare and relaxed, with no search for a reconstruction or segregation. It has Al and Cu outermost. Of the 5 densest lattice planes that were compared, this has the lowest r²SCAN surface energy, as the mean of a cut's two sides.", "method": "Plane-wave PAW DFT, in a periodic slab of 100 atoms, 8.4 Å thick, with its lowest layers held, about 15 Å of vacuum and a dipole correction, at the perfect crystal's lattice at 0 K, with no spin–orbit coupling or zero-point energy. The learned potential PET-MAD proposed the starting structures, and gives none of the values. Structures and vibrations are r²SCAN's, without spin, with 0.25 eV of Gaussian smearing and k-points about 0.26 Å⁻¹ apart. Energies are single points on an interpolated mesh that is twice as fine, extrapolated from 0.15 eV of smearing to none, each with a search for lower electronic and magnetic states at 0.26 Å⁻¹. PBEsol and RPBE take those structures, scaled to their own volumes of the crystal. The smooth cutoff's middle is 450 eV in r²SCAN and 360 eV in the others. The vibrations of form 2, form 3, the saddle of hop 6, the saddle of hop 7 and the saddle of hop 8 were run separately, in 32 minutes on an H100, and aren't among its listed runs.", "lab_check": "This method missed its lab check. The main method differed from 11 measured barriers of a metal's own adatom, on faces of Al, Cu, Ir, Rh and W, by 22% on average (9 too high), and gave no value for 1 more. Our limit for passing is 20%. Vacancies, formation energies and compounds' faces are unchecked.", "our_tests": "In r²SCAN, on pure metals, larger slabs moved 47 defects' easiest barriers on average by 5% of their mean size (0.29 eV at most, and 8 by over 10%), their formation energies by 10% (0.22 eV, and 22), and 39 activation energies by 4% (0.28 eV, and 7). Denser k-points moved barriers and activation energies by under 1% on average, and δD's prefactor by up to twofold. Compounds' faces weren't tested so. A search can miss a lower form or route. ", "about": "As this defect travels it carries 1 Cu atom the other way. A migration barrier is the highest saddle of the lowest route found on which the defect advances without end, over the lowest form that has the same atoms, which needn't lie on that route. How much it carries depends on its number too, so the activation energy adds its formation energy, with atoms taken from or given to the bulk. That is an effective energy at 300 °C, with the chemical potentials that the bulk's single defects set at the exact composition. δD is its number per area in equilibrium, with its vibrations' entropy, times its diffusion coefficient and an atom's volume, on a terrace with no steps or thermal expansion. Neither δD nor the activation energy is given where it forms for under 0.15 eV in this slab, since a face with so cheap a defect wouldn't stay as it was cut. Rates are from classical harmonic transition-state theory, with the forms in equilibrium with each other, and are poor for barriers under about 0.15 eV. All methods use r²SCAN's vibrations of all the free atoms, in which any mode under 0.6 THz counts as that, but for a saddle's unstable one. Diffusion is that of a walk on the listed hops. A hop with no prefactor of its own takes that of r²SCAN's limiting one, and a form with no vibrations of its own takes the entropy of r²SCAN's lowest. The walk's count of parallel paths can be threefold off. The temperatures stand for a working chip, an accelerated test and the hottest step in making its wiring, at zero pressure. The current's force isn't calculated here. Lengths are in Å, volumes in Å³, charges in e and moments in μB. Directions have three indices. Bader charges are rough, and are left out where the program found their basins unstable.", "search": {"about": "The potential tried hops of near atoms of either element into an empty site, and of two in a chain where one alone fell back. The defect had to stay within about 5 Å across, with at most three further misplaced atoms or empty sites, and no deeper than 1.6 Å. That width left out its displaced neighbours. A second search, from another seed, went on from the first. It sought no saddle over 7 eV. r²SCAN screened the likely hops by single points, and refined the lowest routes by climbing-image elastic bands.", "on the potential": {"forms": 23, "elastic bands": 115}, "in r²SCAN": {"single points": 34, "relaxations": 11, "elastic bands": 15}}, "supercell": [[9.9833, -7.1044, 0.0], [9.9833, 7.1044, 0.0], [0.0, 0.0, 23.0]], "top layers of the clean face, in r²SCAN": {"Al": {"mean Bader charge": 1.06}, "Cu": {"mean Bader charge": -1.78}}, "forms, with energies over each method's lowest": [{"form": 1, "energy, eV": {"r²SCAN": 0.0, "PBEsol": 0.0, "RPBE": 0.0}, "in r²SCAN": {"parts": [{"part": "Cu vacancy", "site's depth under the top": 0.2, "neighbours": {"Al": "1 at 2.28, 1 at 2.36, 1 at 2.42, 1 at 2.53, 1 at 2.55, 1 at 2.60", "Cu": "2 at 2.83"}, "neighbours in the perfect cell": {"Al": "1 at 2.45, 1 at 2.48, 1 at 2.50, 2 at 2.52, 1 at 2.56", "Cu": "1 at 2.76, 1 at 2.83"}, "neighbours' mean Bader charges": {"Al": 0.93, "Cu": -2.24}}], "structure": {"elements, in order": "Al24Cu16Al36Cu23", "positions": [[11.7315, -4.7362, 6.5], [13.2267, -2.3681, 6.5], [0.0, 0.0, 6.5], [11.7315, -1.1841, 8.5509], [3.2434, 1.1841, 8.5509], [9.9833, -3.5522, 8.5509], [6.7399, 2.3681, 6.5], [8.2351, 4.7362, 6.5], [4.9917, 0.0, 6.5], [16.7232, -1.1841, 8.5509], [8.2351, 1.1841, 8.5509], [4.9917, 3.5522, 8.5509], [11.7315, 2.3681, 6.5], [13.2267, 4.7362, 6.5], [9.9833, 0.0, 6.5], [1.7482, -1.1841, 8.5509], [13.2267, 1.1841, 8.5509], [9.9833, 3.5522, 8.5509], [6.7399, -4.7362, 6.5], [8.2351, -2.3681, 6.5], [14.975, 0.0, 6.5], [6.7399, -1.1841, 8.5509], [18.2184, 1.1841, 8.5509], [4.9917, -3.5522, 8.5509], [4.1946, 2.3681, 6.5], [10.7803, -2.3681, 6.5], [14.1779, -1.1841, 8.5509], [10.7803, -5.9203, 8.5509], [9.1863, 2.3681, 6.5], [15.772, -2.3681, 6.5], [9.1863, 5.9203, 8.5509], [5.7887, 1.1841, 8.5509], [14.1779, 2.3681, 6.5], [10.7803, 4.7362, 6.5], [4.1946, -1.1841, 8.5509], [10.7803, 1.1841, 8.5509], [9.1863, -4.7362, 6.5], [5.7887, -2.3681, 6.5], [9.1863, -1.1841, 8.5509], [15.772, 1.1841, 8.5509], [11.7544, -4.7618, 10.6597], [13.2082, -2.349, 10.6515], [0.0019, 0.0042, 10.6174], [11.7384, -1.1889, 12.7838], [3.2417, 1.2312, 12.8696], [9.9473, -3.5358, 12.7224], [11.6921, -4.6706, 14.728], [13.2496, -2.3949, 14.8049], [0.0203, 0.0293, 14.9183], [6.7575, 2.3419, 10.6482], [8.2103, 4.7563, 10.6559], [4.9808, -0.0015, 10.6204], [16.7379, -1.168, 12.7679], [8.2166, 1.2051, 12.8029], [4.9211, 3.4881, 12.8681], [6.6204, 2.393, 14.8035], [8.2239, 4.7213, 14.801], [5.3082, 0.0086, 14.9135], [11.7486, 2.3504, 10.6458], [13.213, 4.7724, 10.6654], [9.9858, 0.0041, 10.6143], [1.7589, -1.1757, 12.7696], [13.2149, 1.1877, 12.7807], [9.9821, 3.5591, 12.7312], [11.7122, 2.3951, 14.794], [13.2306, 4.7465, 14.8031], [9.9912, 0.0177, 14.902], [6.7543, -4.7508, 10.6308], [8.2226, -2.348, 10.6285], [14.9769, -0.012, 10.6231], [6.7585, -1.2118, 12.7119], [18.1997, 1.2019, 12.7689], [4.9848, -3.534, 12.7123], [6.7265, -4.7159, 14.7951], [8.2309, -2.3466, 14.793], [15.0024, 0.0282, 14.9113], [4.2379, 2.3953, 10.686], [10.7469, -2.3824, 10.6448], [14.2182, -1.1738, 12.6884], [10.7321, -5.9399, 12.6645], [10.7105, -2.3629, 14.759], [9.2225, 2.3879, 10.6532], [15.7217, -2.4068, 10.6866], [9.2312, 5.967, 12.691], [5.7436, 1.1452, 12.6667], [9.2317, 2.3996, 14.7533], [15.7269, -2.312, 14.7369], [14.2096, 2.3826, 10.646], [10.7446, 4.7277, 10.6443], [4.236, -1.1038, 12.7458], [10.7426, 1.1571, 12.6659], [14.2371, 2.3991, 14.7416], [10.7062, 4.7471, 14.7529], [9.2167, -4.7187, 10.6379], [5.757, -2.3829, 10.6253], [9.2211, -1.1365, 12.667], [15.7257, 1.1723, 12.6619], [9.2229, -4.7053, 14.7437], [5.7242, -2.393, 14.7359]]}}}, {"form": 2, "energy, eV": {"r²SCAN": 0.11, "PBEsol": 0.2, "RPBE": 0.01}, "in r²SCAN": {"parts": [{"part": "Al vacancy", "site's depth under the top": 0.0}, {"part": "Al on Cu's site", "site's depth under the top": 0.2}], "the parts' distances from each other, from an antisite's lattice site": [2.5], "its vibrations' entropy over form 1's, in k": -1.6, "its share of these defects at 300 °C": 0.02}}, {"form": 3, "energy, eV": {"r²SCAN": 0.17, "PBEsol": 0.23, "RPBE": 0.11}, "in r²SCAN": {"parts": [{"part": "Al vacancy", "site's depth under the top": 0.1}, {"part": "Al on Cu's site", "site's depth under the top": 0.2}], "the parts' distances from each other, from an antisite's lattice site": [2.48], "its vibrations' entropy over form 1's, in k": -0.5, "its share of these defects at 300 °C": 0.02}}, {"form": 4, "energy, eV": {"r²SCAN": 0.38, "PBEsol": 0.31, "RPBE": 0.32}, "in r²SCAN": {"parts": [{"part": "Cu vacancy", "site's depth under the top": 0.2}, {"part": "Cu vacancy", "site's depth under the top": 0.2}, {"part": "Cu adatom", "height over the top": -2.27, "straight beneath": "no atom", "neighbours": {"Al": "4 at 2.52, 2 at 2.57, 2 at 2.59", "Cu": "2 at 2.83, 2 at 2.90"}}], "the parts' distances from each other": [4.23, 2.99, 2.99]}}, {"form": 5, "energy, eV": {"r²SCAN": 0.38, "PBEsol": 0.42, "RPBE": 0.26}, "in r²SCAN": {"parts": [{"part": "Al vacancy", "site's depth under the top": 0.1}, {"part": "Al on Cu's site", "site's depth under the top": 0.2}], "the parts' distances from each other, from an antisite's lattice site": [2.56]}}, {"form": 6, "energy, eV": {"r²SCAN": 0.4, "PBEsol": 0.35, "RPBE": 0.28}, "in r²SCAN": {"parts": [{"part": "Cu vacancy", "site's depth under the top": 0.2}, {"part": "Cu vacancy", "site's depth under the top": 0.2}, {"part": "Cu adatom", "height over the top": -0.08, "straight beneath": "no atom", "neighbours": {"Al": "1 at 2.45, 1 at 2.48, 1 at 2.52, 2 at 2.54, 1 at 2.62", "Cu": "1 at 2.74, 1 at 2.91, 1 at 3.07"}}], "the parts' distances from each other": [4.98, 3.97, 3.1]}}, {"form": 7, "energy, eV": {"r²SCAN": 0.43, "RPBE": 0.28}, "in r²SCAN": {"parts": [{"part": "Al vacancy", "site's depth under the top": 0.1}, {"part": "Al on Cu's site", "site's depth under the top": 0.2}], "the parts' distances from each other, from an antisite's lattice site": [2.52]}}, {"form": 8, "energy, eV": {"r²SCAN": 0.45, "PBEsol": 0.53, "RPBE": 0.29}, "in r²SCAN": {"parts": [{"part": "Al vacancy", "site's depth under the top": 0.1}, {"part": "Al on Cu's site", "site's depth under the top": 0.2}, {"part": "Al on Cu's site", "site's depth under the top": 0.2}, {"part": "Cu on Al's site", "site's depth under the top": 0.1}], "the parts' distances from each other, from an antisite's lattice site": [2.48, 2.56, 4.21, 2.76, 2.56, 2.48]}}, {"form": 9, "energy, eV": {"r²SCAN": 0.52, "PBEsol": 0.5, "RPBE": 0.34}, "in r²SCAN": {"parts": [{"part": "Cu vacancy", "site's depth under the top": 0.2}, {"part": "Al on Cu's site", "site's depth under the top": 0.2}, {"part": "Cu on Al's site", "site's depth under the top": 0.1}], "the parts' distances from each other, from an antisite's lattice site": [2.76, 2.56, 2.48], "other atoms far off any site, with that distance": [["Cu", 0.77]]}}, {"form": 10, "energy, eV": {"r²SCAN": 0.72, "PBEsol": 0.67, "RPBE": 0.51}, "in r²SCAN": {"parts": [{"part": "Cu vacancy", "site's depth under the top": 0.2}, {"part": "Al on Cu's site", "site's depth under the top": 0.2}, {"part": "Cu on Al's site", "site's depth under the top": 0.1}], "the parts' distances from each other, from an antisite's lattice site": [2.76, 2.48, 2.56], "other atoms far off any site, with that distance": [["Al", 0.83]]}}, {"form": 11, "energy, eV": {"r²SCAN": 1.0, "PBEsol": 0.95, "RPBE": 0.73}, "in r²SCAN": {"parts": [{"part": "Cu vacancy", "site's depth under the top": 0.2}, {"part": "Cu vacancy", "site's depth under the top": 0.2}, {"part": "Cu on Al's site", "site's depth under the top": 0.0}, {"part": "Al adatom", "height over the top": 0.41, "straight beneath": "no atom", "neighbours": {"Cu": "1 at 2.44, 1 at 2.69", "Al": "1 at 2.61, 2 at 2.70, 1 at 2.94, 1 at 2.96"}}], "the parts' distances from each other, from an antisite's lattice site": [4.98, 2.5, 4.03, 2.5, 3.18, 2.6]}}], "hops, with energies likewise": [{"hop": 1, "from form": 1, "to form": 3, "moves": ["Al goes 2.11 Å, from Al's site to Cu's site"], "saddle, eV": {"r²SCAN": 0.43, "PBEsol": 0.41, "RPBE": 0.35}}, {"hop": 2, "from form": 5, "to form": 7, "moves": ["Al goes 2.84 Å, from Al's site to Al's site"], "saddle, eV": {"r²SCAN": 0.88, "PBEsol": 0.84, "RPBE": 0.57}}, {"hop": 3, "from form": 1, "to form": 7, "moves": ["Al goes 2.54 Å, from Al's site to Cu's site"], "saddle, eV": {"r²SCAN": 0.85, "PBEsol": 0.77, "RPBE": 0.61}}, {"hop": 4, "from form": 3, "to form": 9, "moves": ["Cu goes 2.33 Å, from Cu's site to Al's site"], "saddle, eV": {"r²SCAN": 0.99, "PBEsol": 0.99, "RPBE": 0.7}}, {"hop": 5, "from form": 9, "to form": 8, "moves": ["Al goes 2.27 Å, from Al's site to Cu's site"], "saddle, eV": {"r²SCAN": 1.01, "PBEsol": 0.99, "RPBE": 0.73}}, {"hop": 6, "from form": 1, "to form": 4, "moves": ["Cu goes 3.01 Å, from Cu's site to off the sites", "Al swings aside and back"], "saddle, eV": {"r²SCAN": 1.14, "PBEsol": 1.02, "RPBE": 0.85}, "r²SCAN Vineyard prefactor from form 1, THz": 15.0}, {"hop": 7, "from form": 1, "to form": 11, "moves": ["Cu goes 2.5 Å, from Cu's site to Al's site", "Al goes 2.29 Å, from Al's site to off the sites"], "saddle, eV": {"r²SCAN": 1.12, "PBEsol": 1.06, "RPBE": 0.78}, "r²SCAN Vineyard prefactor from form 1, THz": 12.0}, {"hop": 8, "from form": 10, "to form": 5, "moves": ["Cu goes 2.58 Å, from Al's site to Cu's site"], "saddle, eV": {"r²SCAN": 1.28, "PBEsol": 1.24, "RPBE": 0.94}, "r²SCAN Vineyard prefactor from form 1, THz": 10.0}, {"hop": 9, "from form": 8, "to form": 10, "moves": ["Al goes 2.52 Å, from Cu's site to Al's site"], "saddle, eV": {"r²SCAN": 1.28, "PBEsol": 1.24, "RPBE": 0.94}, "r²SCAN Vineyard prefactor from form 1, THz": 13.0}, {"hop": 10, "from form": 1, "to form": 6, "moves": ["Cu goes 3.11 Å, from Cu's site to off the sites", "Al swings aside and back"], "saddle, eV": {"r²SCAN": 1.28, "PBEsol": 1.12, "RPBE": 0.97}, "r²SCAN Vineyard prefactor from form 1, THz": 160.0}, {"hop": 11, "from form": 6, "to form": 11, "moves": ["Cu goes 2.8 Å, from off the sites to Al's site", "Al goes 2.74 Å, from Al's site to off the sites"], "saddle, eV": {"r²SCAN": 1.3, "PBEsol": 1.18, "RPBE": 0.96}, "r²SCAN Vineyard prefactor from form 1, THz": 30.0}], "directions": {"along [001]": {"the hops in one period of r²SCAN's route, each in some orientation and sense": [9, 8, 2, 3, 6, 6, 1, 4, 5], "limiting hop": {"r²SCAN": 9, "PBEsol": 11, "RPBE": 9}, "migration barrier, eV": {"r²SCAN": 1.28, "PBEsol": 1.18, "RPBE": 0.94, "spread": "0.34 eV, or 30% of their mean size"}, "activation energy, with its formation, eV": {"r²SCAN": 1.76, "PBEsol": 1.61, "RPBE": 1.38, "spread": "0.39 eV, or 25% of their mean size"}, "rates": {"r²SCAN unstable mode, i THz": 4.2, "r²SCAN Vineyard prefactor from form 1, in the fixed cell, THz": 13.0, "prefactor in a method with another limiting hop or lowest form, from r²SCAN's vibrations of those, as used, THz": {"PBEsol": 30.0}, "log10 of the passages over one such saddle each way, per second, over the number of defects in the lowest form": {"100 °C": {"r²SCAN": -4.2, "PBEsol": -2.4, "RPBE": 0.4, "spread": 4.6}, "300 °C": {"r²SCAN": 1.8, "PBEsol": 3.1, "RPBE": 4.8, "spread": 3.0}, "400 °C": {"r²SCAN": 3.5, "PBEsol": 4.7, "RPBE": 6.1, "spread": 2.6}}}, "log10 of the defect's own diffusion coefficient at 300 °C, in cm²/s": {"r²SCAN": -12.7, "PBEsol": -11.7, "RPBE": -9.9}, "log10 of δD, in cm³/s": {"100 °C": {"r²SCAN": -32.5, "PBEsol": -30.4, "RPBE": -27.4, "spread": 5.1}, "300 °C": {"r²SCAN": -24.3, "PBEsol": -22.9, "RPBE": -21.1, "spread": 3.2}, "400 °C": {"r²SCAN": -22.0, "PBEsol": -20.9, "RPBE": -19.3, "spread": 2.7}}, "limiting saddle, in r²SCAN": {"moving atoms": [{"element": "Al", "off the straight line": 0.12, "neighbours": {"Al": "1 at 2.50, 1 at 2.55, 1 at 2.63, 1 at 2.86", "Cu": "1 at 3.19"}}], "structure": {"elements, in order": "Al24Cu16Al36Cu23", "positions": [[11.7315, -4.7362, 6.5], [13.2267, -2.3681, 6.5], [0.0, 0.0, 6.5], [11.7315, -1.1841, 8.5509], [3.2434, 1.1841, 8.5509], [9.9833, -3.5522, 8.5509], [6.7399, 2.3681, 6.5], [8.2351, 4.7362, 6.5], [4.9917, 0.0, 6.5], [16.7232, -1.1841, 8.5509], [8.2351, 1.1841, 8.5509], [4.9917, 3.5522, 8.5509], [11.7315, 2.3681, 6.5], [13.2267, 4.7362, 6.5], [9.9833, 0.0, 6.5], [1.7482, -1.1841, 8.5509], [13.2267, 1.1841, 8.5509], [9.9833, 3.5522, 8.5509], [6.7399, -4.7362, 6.5], [8.2351, -2.3681, 6.5], [14.975, 0.0, 6.5], [6.7399, -1.1841, 8.5509], [18.2184, 1.1841, 8.5509], [4.9917, -3.5522, 8.5509], [4.1946, 2.3681, 6.5], [10.7803, -2.3681, 6.5], [14.1779, -1.1841, 8.5509], [10.7803, -5.9203, 8.5509], [9.1863, 2.3681, 6.5], [15.772, -2.3681, 6.5], [9.1863, 5.9203, 8.5509], [5.7887, 1.1841, 8.5509], [14.1779, 2.3681, 6.5], [10.7803, 4.7362, 6.5], [4.1946, -1.1841, 8.5509], [10.7803, 1.1841, 8.5509], [9.1863, -4.7362, 6.5], [5.7887, -2.3681, 6.5], [9.1863, -1.1841, 8.5509], [15.772, 1.1841, 8.5509], [11.7503, -4.7577, 10.6521], [13.2058, -2.316, 10.7207], [-0.017, 0.0027, 10.6267], [11.7774, -1.2766, 12.9934], [3.2153, 1.383, 12.8895], [9.9754, -3.5415, 12.7579], [11.4056, -4.8774, 14.9409], [15.6675, -2.2322, 15.1074], [-0.1394, -0.0216, 14.9285], [6.765, 2.3338, 10.6424], [8.2198, 4.7422, 10.6408], [4.9422, 0.0054, 10.6183], [16.7301, -1.148, 12.7045], [8.1867, 1.1989, 12.9001], [5.1196, 3.5476, 12.7406], [3.651, 3.3521, 14.9161], [8.2689, 4.568, 14.7221], [5.5967, 0.1482, 14.9077], [11.7437, 2.3441, 10.6495], [13.2032, 4.7968, 10.696], [10.0106, -0.0084, 10.6239], [1.7483, -1.1167, 12.7827], [13.1964, 1.1673, 12.7708], [10.0172, 3.5366, 12.7236], [11.7329, 2.4036, 14.7945], [13.1969, 4.8056, 14.7828], [10.0064, -0.0464, 14.9193], [6.7561, -4.7463, 10.6181], [8.2287, -2.3528, 10.6174], [14.9592, -0.0041, 10.6255], [6.7453, -1.1996, 12.6325], [18.1647, 1.222, 12.7682], [4.9675, -3.4754, 12.6906], [6.6409, -4.6341, 14.758], [8.1585, -2.2795, 14.7841], [14.9193, 0.2169, 14.8769], [4.2342, 2.4037, 10.652], [10.7527, -2.393, 10.6723], [14.2523, -1.1611, 12.7728], [10.697, -5.9365, 12.6812], [10.5958, -2.4666, 14.8301], [9.223, 2.3751, 10.659], [15.7324, -2.3789, 10.6273], [9.204, 5.9463, 12.6963], [5.7226, 1.1475, 12.6259], [9.3251, 2.3437, 14.7625], [16.6893, -4.6054, 14.5357], [14.205, 2.3893, 10.6528], [10.7446, 4.7279, 10.6466], [4.2169, -1.0064, 12.7973], [10.7228, 1.1176, 12.6826], [14.1856, 2.5063, 14.7218], [10.7167, 4.7474, 14.738], [9.2231, -4.711, 10.6479], [5.7501, -2.3729, 10.5934], [9.2213, -1.1446, 12.6425], [15.7144, 1.2105, 12.6241], [9.0547, -4.6845, 14.7595], [5.6743, -2.2879, 14.7011]]}}}, "across [001]": {"the hops in one period of r²SCAN's route, each in some orientation and sense": [11, 7, 6, 6, 10], "limiting hop": {"r²SCAN": 11, "PBEsol": 11, "RPBE": 10}, "migration barrier, eV": {"r²SCAN": 1.3, "PBEsol": 1.18, "RPBE": 0.97, "spread": "0.33 eV, or 29% of their mean size"}, "activation energy, with its formation, eV": {"r²SCAN": 1.78, "PBEsol": 1.61, "RPBE": 1.4, "spread": "0.38 eV, or 24% of their mean size"}, "rates": {"r²SCAN unstable mode, i THz": 1.8, "r²SCAN Vineyard prefactor from form 1, in the fixed cell, THz": 30.0, "prefactor in a method with another limiting hop or lowest form, from r²SCAN's vibrations of those, as used, THz": {"RPBE": 160.0}, "log10 of the passages over one such saddle each way, per second, over the number of defects in the lowest form": {"100 °C": {"r²SCAN": -4.1, "PBEsol": -2.4, "RPBE": 1.2, "spread": 5.3}, "300 °C": {"r²SCAN": 2.1, "PBEsol": 3.1, "RPBE": 5.7, "spread": 3.6}, "400 °C": {"r²SCAN": 3.8, "PBEsol": 4.7, "RPBE": 7.0, "spread": 3.2}}}, "log10 of the defect's own diffusion coefficient at 300 °C, in cm²/s": {"r²SCAN": -12.4, "PBEsol": -11.4, "RPBE": -9.7}, "log10 of δD, in cm³/s": {"100 °C": {"r²SCAN": -32.3, "PBEsol": -30.1, "RPBE": -27.3, "spread": 5.0}, "300 °C": {"r²SCAN": -24.0, "PBEsol": -22.6, "RPBE": -20.8, "spread": 3.2}, "400 °C": {"r²SCAN": -21.8, "PBEsol": -20.6, "RPBE": -19.0, "spread": 2.8}}, "limiting saddle, in r²SCAN": {"moving atoms": [{"element": "Cu", "off the straight line": 0.13, "neighbours": {"Al": "1 at 2.44, 1 at 2.52, 1 at 2.56", "Cu": "1 at 2.44, 1 at 2.69"}, "Bader charge": -0.67}, {"element": "Al", "off the straight line": 0.39, "neighbours": {"Cu": "1 at 2.44, 1 at 2.82", "Al": "1 at 2.69, 1 at 2.73, 1 at 2.76, 1 at 3.20"}, "Bader charge": 0.34}], "structure": {"elements, in order": "Al24Cu16Al36Cu23", "positions": [[11.7315, -4.7362, 6.5], [13.2267, -2.3681, 6.5], [0.0, 0.0, 6.5], [11.7315, -1.1841, 8.5509], [3.2434, 1.1841, 8.5509], [9.9833, -3.5522, 8.5509], [6.7399, 2.3681, 6.5], [8.2351, 4.7362, 6.5], [4.9917, 0.0, 6.5], [16.7232, -1.1841, 8.5509], [8.2351, 1.1841, 8.5509], [4.9917, 3.5522, 8.5509], [11.7315, 2.3681, 6.5], [13.2267, 4.7362, 6.5], [9.9833, 0.0, 6.5], [1.7482, -1.1841, 8.5509], [13.2267, 1.1841, 8.5509], [9.9833, 3.5522, 8.5509], [6.7399, -4.7362, 6.5], [8.2351, -2.3681, 6.5], [14.975, 0.0, 6.5], [6.7399, -1.1841, 8.5509], [18.2184, 1.1841, 8.5509], [4.9917, -3.5522, 8.5509], [4.1946, 2.3681, 6.5], [10.7803, -2.3681, 6.5], [14.1779, -1.1841, 8.5509], [10.7803, -5.9203, 8.5509], [9.1863, 2.3681, 6.5], [15.772, -2.3681, 6.5], [9.1863, 5.9203, 8.5509], [5.7887, 1.1841, 8.5509], [14.1779, 2.3681, 6.5], [10.7803, 4.7362, 6.5], [4.1946, -1.1841, 8.5509], [10.7803, 1.1841, 8.5509], [9.1863, -4.7362, 6.5], [5.7887, -2.3681, 6.5], [9.1863, -1.1841, 8.5509], [15.772, 1.1841, 8.5509], [11.7327, -4.7387, 10.5973], [13.2062, -2.3516, 10.6352], [-0.0143, 0.0005, 10.611], [11.7441, -1.1988, 12.7829], [3.1873, 1.2723, 12.658], [9.9675, -3.5453, 12.7244], [11.7145, -4.7895, 14.787], [13.2445, -2.4213, 14.782], [-0.0014, 0.0277, 14.9142], [6.7638, 2.3477, 10.651], [8.2081, 4.7562, 10.6584], [4.9752, -0.0119, 10.6288], [16.725, -1.1638, 12.7795], [8.2137, 1.1981, 12.7869], [4.9132, 3.4726, 12.8625], [6.6088, 2.3298, 14.8005], [8.2213, 4.6864, 14.7867], [3.3961, 0.1855, 15.185], [11.7595, 2.3641, 10.6451], [13.2095, 4.7913, 10.7005], [9.9928, 0.0041, 10.6068], [1.7455, -1.164, 12.7971], [13.1993, 1.1569, 12.7533], [9.9857, 3.5566, 12.74], [11.7108, 2.3617, 14.7914], [13.2997, 4.6295, 14.7631], [9.9453, -0.0261, 14.9087], [6.7508, -4.755, 10.6372], [8.2152, -2.3501, 10.6272], [14.9682, 0.0083, 10.6309], [6.7628, -1.2188, 12.7285], [18.1819, 1.1989, 12.7855], [5.0675, -3.4366, 12.8657], [6.6987, -4.6668, 14.7969], [8.2149, -2.3309, 14.7563], [14.9632, -0.0156, 14.906], [4.241, 2.4013, 10.646], [10.7464, -2.3807, 10.6435], [14.2173, -1.203, 12.6596], [10.6929, -5.9279, 12.6223], [10.7324, -2.4162, 14.76], [9.2338, 2.3843, 10.6503], [15.7201, -2.3954, 10.6838], [9.2196, 5.9624, 12.6771], [5.7436, 1.1561, 12.6453], [9.2314, 2.3675, 14.747], [15.7228, -2.3436, 14.7354], [14.2235, 2.4179, 10.6934], [10.7374, 4.7263, 10.6483], [4.2158, -1.0609, 12.7935], [10.727, 1.1452, 12.6676], [14.2137, 2.3023, 14.7086], [10.7088, 4.7302, 14.7549], [9.2058, -4.7168, 10.6503], [5.7425, -2.4021, 10.6547], [9.2416, -1.1465, 12.6349], [15.7092, 1.2083, 12.6763], [9.209, -4.6948, 14.7463], [5.7781, -0.087, 14.7501]]}}}}, "for reference, copper's vacancy on (111), calculated alike": {"migration barrier, eV": {"r²SCAN": 0.74, "PBEsol": 0.75, "RPBE": 0.63}, "activation energy, with its formation, eV": {"r²SCAN": 1.61, "PBEsol": 1.68, "RPBE": 1.35}}, "doubts": ["Some of these results are doubtful; see the notes after them."], "notes_on_the_results": {"doubts": ["In r²SCAN the Al adatom on (11-20) forms for under 0.15 eV, so in equilibrium this face wouldn't stay as it was cut.", "In r²SCAN the Cu adatom on (11-20) forms for under 0.15 eV, so in equilibrium this face wouldn't stay as it was cut."]}, "run_times": ["r²SCAN relaxation of the crystal, and its stresses in each functional, in the DFT code (5 atoms): 95 s on 16 vCPUs (AMD EPYC).", "r²SCAN relaxation of the clean face in the DFT code (25 atoms): 68 s on 16 vCPUs (Intel Xeon).", "r²SCAN relaxation, 12 runs (99 to 100 atoms): 8 to 16 s each on one H100.", "r²SCAN single point, with a search for lower electronic states, in the DFT code, 3 runs (99 to 100 atoms): 23 to 24 s each on one H100.", "PBEsol single point, with a search for lower electronic states, in the DFT code, 7 runs (99 to 100 atoms): 13 to 21 s each on one H100.", "RPBE single point, with a search for lower electronic states, in the DFT code, 6 runs (99 to 100 atoms): 14 to 25 s each on one H100.", "r²SCAN vibrations in the DFT code (100 atoms): 53 s on one H100.", "search for forms and paths on a learned potential, 2 runs (99 atoms): 746 to 1,563 s each on 16 vCPUs (AMD EPYC).", "r²SCAN single points on proposed structures in the DFT code, 8 runs (99 atoms): 9 to 19 s each on one H100.", "r²SCAN climbing-image elastic band in the DFT code, 15 runs (99 atoms): 17 to 41 s each on one H100.", "r²SCAN single point, with a search for lower electronic states, in the DFT code, 20 runs (99 atoms): 309 to 1,100 s each on 16 vCPUs (AMD EPYC, Intel Xeon).", "PBEsol single point, with a search for lower electronic states, in the DFT code, 16 runs (99 atoms): 124 to 605 s each on 16 vCPUs (AMD EPYC, Intel Xeon).", "RPBE single point, with a search for lower electronic states, in the DFT code, 17 runs (99 atoms): 140 to 1,002 s each on 16 vCPUs (AMD EPYC, Intel Xeon).", "r²SCAN vibrations, for some of the atoms, in the DFT code, 16 runs (99 atoms): 90 to 114 s each on one H100."]}